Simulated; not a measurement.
{"formula": "AgMg2InTe4", "space_group": "I-42m", "property": "point defect", "of": {"defect": "Fe on Mg's site"}, "method": {"name": "r²SCAN+rVV10 supercell at one k-point, searched from several starting structures in PBEsol, corrected for its size, and set against HSE06's band edges", "program": "VASP 6.6.1, with our DFT code for the band edges and the permittivity, and pydefect 0.10.1 for the correction", "known_error": "Twenty-nine levels of Ti to Cu, nearly all in tetrahedral semiconductors, were 0.2 eV from measured ones on average, but both in gaps of over 3.5 eV were 0.8 too high; formation energies were 0.5 eV off for Schottky and Frenkel pairs, nearly all in halides, and a like calculation of neutral oxygen vacancies was 0.8 eV off."}, "notes": ["Charges from +2 to −2 were calculated, in a supercell of 48 atoms whose images lie 12.1 Å apart. There, at one mean-value k-point, away from Γ, VASP relaxed 25 defect structures with PBEsol, and then, with r²SCAN+rVV10, the best at each charge that the defect held. A relaxation stops, often at its first step in the second functional, once it is predicted to gain under 4 meV more in the first or 8 meV in the second, and that gain is counted. One that runs out of steps may have up to 50 meV left. The size correction (after Kumagai and Oba) uses a static permittivity of 8.8 to 9.1 by axis.", "Where Fe has a partly filled d or f shell, its levels are less sure, since r²SCAN misplaces such a shell.", "An electron that might trap itself beside it wasn't sought. Only the nearest neighbours are listed, so longer bonds may be left out.", "The remaining notes are on the crystal's structure and ground state.", "r²SCAN+rVV10 puts Cu's and Ag's filled d levels too high, so such a compound's gap is typically 0.6 to 1.1 eV too narrow, and can close.", "With spin–orbit coupling a gap in r²SCAN+rVV10 is usually too narrow, so it needn't be nearer the real one than the gap without."], "caution": "Some of these results are doubtful; see the notes after them.", "values": {"host_band_gap_eV": 2.06, "stable_charges": [1, 0, -1], "transition_levels": [{"charges": "+1/0", "above_valence_band_eV": 0.55, "below_conduction_band_eV": 1.51}, {"charges": "0/-1", "above_valence_band_eV": 1.75, "below_conduction_band_eV": 0.3}], "formation_energy_with_fermi_level_at_valence_band_top_eV": {"+1": -0.13, "0": 0.42, "-1": 2.17, "-2": 4.95}, "formation_energy_with_fermi_level_in_mid_gap_eV": 0.42, "growth_for_these_energies": {"favours_the_defect": "most", "chemical_potentials_from_elements_at_0_K_eV": {"Fe": 0.0, "Mg": -1.85}, "in_equilibrium_with": ["the phases into which the crystal would decompose, in its place", "solid MgTe from the Materials Project", "solid FeTe from the Materials Project"]}, "unpaired_electrons": {"+1": 5, "0": 4, "-1": 3}, "capture_of_a_carrier": {"charge_before": 1, "captures": "electron", "zero_phonon_line_eV": 1.51, "relaxation_energy_eV": 0.13, "mean_phonon_energy_meV": null, "huang_rhys_factor": null, "classical_barrier_to_nonradiative_capture_eV": null, "emission_peak_if_radiative_eV": 1.38, "emission_width_at_300_K_eV": 0.19}}, "structure": {"cell": {"a": 6.484, "c": 12.718}, "sites": [["Ag", "2a", 0, 0, 0], ["Mg", "4d", 0, 0.5, 0.25], ["In", "2b", 0, 0, 0.5], ["Te", "8i", 0.2496, 0.2496, 0.1259]], "relaxed_in": "r²SCAN+rVV10", "starting_structure": "a calculated one from the Alexandria database"}, "ground_state": {"method": "r²SCAN+rVV10", "program": "our DFT code", "energy_above_hull_meV_per_atom": 9, "magnetic_order": "none"}, "notes_on_the_results": {"notes": ["Aligned by the mean electrostatic potential, HSE06's valence-band top lies 0.29 eV below r²SCAN+rVV10's, and its conduction-band bottom 0.13 eV above r²SCAN+rVV10's, whose gap is 1.64 eV with the supercell's settings. These values leave out spin–orbit coupling, which narrows the ground state's gap by 0.22 eV. Unless it is said below, a deep level stays put while those edges move, so its depth changes by that edge's shift.", "At a charge of 0, with four unpaired electrons and 94% of the atoms' spin on one Fe, it has 4 Te at 2.65 Å, where Mg had 4 Te at 2.78 Å. At a charge of −1, with three unpaired electrons and 97% of the atoms' spin on one Fe, it has 4 Te at 2.62 Å, where Mg had 4 Te at 2.78 Å. At a charge of +1, with five unpaired electrons and 83% of the atoms' spin on one Fe, it has 4 Te at 2.62 Å, where Mg had 4 Te at 2.78 Å.", "These energies put the crystal 9 meV per atom above its competing phases of other formulas, which is within the functional's error, so it is taken as level with them, which narrows the chemical potentials' range or fixes them.", "At a charge of +1 the defect can capture an electron from the conduction-band bottom, which frees 1.51 eV. The atoms then move, by 1.6 amu^½ Å in mass-weighted distance, and give 0.13 eV to phonons, so the emission peaks at 1.38 eV. Of that relaxation, 0.06 eV is the correction for the cell's size, mostly for the ions' polarisation beyond it. The motion and its forces are only those within the cell. They relax too little within the cell for the phonons' energy to be told from noise, but by a classical estimate the band is 0.19 eV wide at half its height at 300 K. As it came, that energy is 21 meV, for a Huang–Rhys factor of 6.0, which is only for information. The two states' parabolas cross 3.7 eV up, which is the classical barrier to capture without light. Any error in HSE06's gap passes into these energies. This isn't the light of a transition within Fe's own d or f shells, which wasn't calculated. With so little relaxation the barrier can't be told from noise either. In our tests in GaN, this method's emission peaks were 0.15 to 0.9 eV too low.", "With the Fermi level at the valence-band top, the formation energy is 1.44 eV at a charge of +2. By these runs that charge is never stable, and in a larger cell the defect may not keep it.", "With the Fermi level less than 0.13 eV above the valence-band top its energy is below zero, so it would form until it had pushed the Fermi level back."]}, "run_times": {"this_property": ["Our DFT code, r²SCAN single point, 2 runs (8 atoms): 8 s (32 k-points) and 9 s (147 k-points) on 4 vCPUs.", "Our DFT code, r²SCAN single point with band energies, 3 runs (8 atoms): from 5 s (32 k-points, bands at 3 k-points) to 9 s (32 k-points, bands at 39 k-points) on 4 vCPUs, summing to 22 s.", "Our DFT code, HSE06 single point with band energies (8 atoms, 32 k-points, bands at 1 k-point): 38 s on 16 vCPUs (AMD EPYC).", "Our DFT code, r²SCAN DFPT Γ-point phonons, permittivity and Born charges with their ground state (8 atoms, 75 k-points, 7×7×7 k-mesh for the density and further k-points of its own for the field's response): 67 s on 16 vCPUs (AMD EPYC).", "pydefect, finite-size charge corrections, 27 runs: 2 to 3 s each on 4 vCPUs, summing to 59 s.", "Its runs, timed or not, include those on the perfect crystal, and any on an element, but not those behind its hull of competing phases."]}}